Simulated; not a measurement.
{"material": "amorphous Al₀.₇Si₀.₃O₁.₆₅ on InAlAs₂", "family": "amorphous insulators on silicon, germanium and other cubic channels", "design": {"channel": "InAlAs2", "host": "Al", "guest": "Si", "share": 0.3, "nitrogen": 0}, "what": "one periodic stack of amorphous Al₀.₇Si₀.₃O₁.₆₅ and InAlAs₂(001), with two interfaces", "formula": "Al68In24As40O116Si19", "method": "A stack is periodic, with two abrupt interfaces on InAlAs₂(001), and has no native oxide, interlayer, hydrogen or fixed charge. Both of the channel's faces end in Al and In. The insulator has just enough extra anions to take the electrons of the faces' cut bonds. The channel is an unstrained, ordered cell of eight atoms, and not a random alloy. The insulator was melted and quenched between the faces by the learned potential PET-MAD, with every mass set to 25 u, under restraints that keep the channel whole, its back bonds free of anions, the anions apart and the film unpolarised. Then r²SCAN relaxed it for up to about eight steps at one k-point, with the channel's inner planes held, and lined up the two sides by the potentials at their atoms. The insulator's edges are medians over 6 cells of the glass alone, which PET-MAD quenched and r²SCAN relaxed. They are from PBE0 with 1/ε∞ of exact exchange, in one snapshot of PET-MAD's zero-point and 300 K vibrations. The channel's edges are HSE06's at r²SCAN's lattice, with the valence edge raised as spin–orbit coupling raises r²SCAN's. The code is our DFT code, but for the channel's lattice and spin–orbit shift and the glass's ε∞, which are VASP's.", "check_against_measurements": {"summary": "This method failed its check, against internal photoemission from one group on 12 channels and photoemission from seven groups on silicon. Between channels, a change in the insulator's conduction edge over the channel's valence edge was 0.68 eV off (root mean square), where 0.5 was allowed and predicting no change gives 0.70. A change of insulator was 0.69 eV off for electrons, against 0.64, and 0.87 for holes, against 0.92. Without silica, both were about twice as far off as predicting no change. Against internal photoemission, the conduction edges of insulators other than silica lay 0.5 eV too low on silicon, on average, and 0.5 eV too high on germanium. Barriers for holes were 0.7 eV too high on average, and Al₂O₃'s and HfO₂'s on silicon 0.9 to 2.3 eV too high. Nine of the alloy channels weren't compared, SiGe among them. The channel's gap, which the barrier for electrons subtracts, is unchecked, as are the density, the permittivity and the bonds.", "properties": {}}, "caveats": ["The potential feels no long-range field, and it sets where the ions near the interface end up, and so the interface's dipole. Melting eight pairs again in r²SCAN moved their mean barriers by up to 0.7 eV, and the standard errors leave that out.", "A stack has a gap if r²SCAN gives it over 0.3 eV at its one k-point. The others are averaged in, and the mean is unsound if they are the majority.", "By our own rule, a cell is partly crystallised if its cations' strongest Bragg peak is over half a perfect crystal's. Glassy ones have 0.15 to 0.4 of it, and some lie between.", "The hybrid's gaps of these glasses can miss those of real films by about 2 eV either way. Silica's is 9.9 eV against a measured 8.9 (Afanas'ev and Stesmans, 2000)."], "against_photoemission": "This very pair wasn't compared. In the check's Al₂O₃ on InAlAs₂, the insulator's conduction edge over the channel's valence edge is 0.50 eV below one group's measured value, and the barrier for holes is 1.56 eV above what follows from that group's gap of the insulator. This design may miss by another amount.", "this_stack": {"electron_barrier_ev": 2.455, "hole_barrier_ev": 4.051, "r2scan_gap_at_one_k_point_ev": 1.51}, "mean_of_all_stacks": {"electron_barrier_ev": 2.9, "hole_barrier_ev": 3.607, "percent_with_a_gap": 100.0}, "partly_crystallised": false, "strongest_bragg_peak_of_the_cations": 0.154, "mean_atom_of_the_channel_faces": {"bonds_to_insulator_anions": 2.125, "bonds_to_insulator_cations": 0.312, "bonds_along_the_face": 0.0, "share_with_under_four_bonds": 0.062}, "largest_force_left_ev_angstrom": 0.075, "quench_ps": 13.8, "structure_from_learned_potential": {"lattice_angstrom": [[11.771, 0.0, 0.0], [0.0, 11.771, 0.0], [0.0, 0.0, 32.762]], "sites_fractional": [["Al", 0.0164, 0.9986, 0.4737], ["In", 0.2642, 0.2652, 0.4472], ["Al", 0.9959, 0.5122, 0.4522], ["In", 0.2152, 0.7144, 0.4284], ["Al", 0.5237, 0.0352, 0.4446], ["In", 0.7591, 0.2514, 0.4327], ["Al", 0.423, 0.5348, 0.4618], ["In", 0.7287, 0.75, 0.4557], ["As", 0.1113, 0.3812, 0.4062], ["As", 0.3849, 0.1322, 0.4016], ["As", 0.0902, 0.8835, 0.408], ["As", 0.3912, 0.6224, 0.3955], ["As", 0.6016, 0.3864, 0.407], ["As", 0.9079, 0.113, 0.4057], ["As", 0.6157, 0.8809, 0.4035], ["As", 0.8623, 0.6198, 0.4066], ["Al", 0.0019, 0.2489, 0.3602], ["In", 0.2433, 0.9976, 0.3617], ["Al", 0.9864, 0.7474, 0.3614], ["In", 0.2446, 0.4917, 0.3567], ["Al", 0.5059, 0.2567, 0.3594], ["In", 0.7589, 0.0053, 0.3599], ["Al", 0.5076, 0.7573, 0.3572], ["In", 0.7391, 0.4921, 0.3591], ["As", 0.1142, 0.125, 0.3144], ["As", 0.3858, 0.375, 0.3144], ["As", 0.1142, 0.625, 0.3144], ["As", 0.3858, 0.875, 0.3144], ["As", 0.6142, 0.125, 0.3144], ["As", 0.8858, 0.375, 0.3144], ["As", 0.6142, 0.625, 0.3144], ["As", 0.8858, 0.875, 0.3144], ["Al", 0.0, 0.0, 0.2695], ["In", 0.25, 0.25, 0.2695], ["Al", 0.0, 0.5, 0.2695], ["In", 0.25, 0.75, 0.2695], ["Al", 0.5, 0.0, 0.2695], ["In", 0.75, 0.25, 0.2695], ["Al", 0.5, 0.5, 0.2695], ["In", 0.75, 0.75, 0.2695], ["As", 0.1142, 0.375, 0.2246], ["As", 0.3858, 0.125, 0.2246], ["As", 0.1142, 0.875, 0.2246], ["As", 0.3858, 0.625, 0.2246], ["As", 0.6142, 0.375, 0.2246], ["As", 0.8858, 0.125, 0.2246], ["As", 0.6142, 0.875, 0.2246], ["As", 0.8858, 0.625, 0.2246], ["Al", 0.0, 0.25, 0.1796], ["In", 0.25, 0.0, 0.1796], ["Al", 0.0, 0.75, 0.1796], ["In", 0.25, 0.5, 0.1796], ["Al", 0.5, 0.25, 0.1796], ["In", 0.75, 0.0, 0.1796], ["Al", 0.5, 0.75, 0.1796], ["In", 0.75, 0.5, 0.1796], ["As", 0.1142, 0.125, 0.1347], ["As", 0.3858, 0.375, 0.1347], ["As", 0.1142, 0.625, 0.1347], ["As", 0.3858, 0.875, 0.1347], ["As", 0.6142, 0.125, 0.1347], ["As", 0.8858, 0.375, 0.1347], ["As", 0.6142, 0.625, 0.1347], ["As", 0.8858, 0.875, 0.1347], ["Al", 0.9974, 0.0019, 0.0922], ["In", 0.2583, 0.2418, 0.0908], ["Al", 0.0068, 0.4983, 0.0915], ["In", 0.2586, 0.7445, 0.0877], ["Al", 0.5031, 0.9928, 0.0892], ["In", 0.76, 0.2366, 0.0898], ["Al", 0.5061, 0.4964, 0.0907], ["In", 0.752, 0.7455, 0.0877], ["As", 0.1243, 0.3752, 0.049], ["As", 0.3853, 0.1121, 0.0437], ["As", 0.1189, 0.8874, 0.0501], ["As", 0.4052, 0.6205, 0.0438], ["As", 0.613, 0.3595, 0.0469], ["As", 0.9054, 0.1271, 0.0436], ["As", 0.6167, 0.8724, 0.0419], ["As", 0.9024, 0.6221, 0.0431], ["Al", 0.0179, 0.2856, 0.9933], ["In", 0.1995, 0.051, 0.0021], ["Al", 0.0164, 0.7697, 0.0019], ["In", 0.2849, 0.4692, 0.006], ["Al", 0.517, 0.2171, 0.9992], ["In", 0.7814, 0.981, 0.0046], ["Al", 0.4809, 0.7707, 0.9945], ["In", 0.7812, 0.4585, 0.0128], ["Al", 0.3997, 0.4381, 0.6789], ["Al", 0.0872, 0.2679, 0.698], ["O", 0.0833, 0.7199, 0.8315], ["O", 0.6553, 0.5922, 0.7359], ["O", 0.7089, 0.5404, 0.8295], ["O", 0.7534, 0.7117, 0.5885], ["O", 0.112, 0.1817, 0.9727], ["Al", 0.9973, 0.3815, 0.6118], ["O", 0.3406, 0.2113, 0.5893], ["Al", 0.7976, 0.8545, 0.8036], ["Al", 0.8846, 0.7301, 0.6723], ["O", 0.741, 0.7221, 0.7913], ["O", 0.8667, 0.3184, 0.983], ["Si", 0.1262, 0.9389, 0.5568], ["O", 0.8999, 0.3657, 0.5747], ["Si", 0.4275, 0.0887, 0.8876], ["O", 0.4204, 0.0604, 0.7141], ["Al", 0.8497, 0.8386, 0.9309], ["Al", 0.5568, 0.881, 0.8625], ["O", 0.1344, 0.7245, 0.9723], ["Si", 0.0273, 0.0241, 0.7049], ["O", 0.0847, 0.7838, 0.7521], ["Si", 0.2351, 0.602, 0.5235], ["Al", 0.9468, 0.2978, 0.7795], ["O", 0.0419, 0.2089, 0.8078], ["O", 0.4564, 0.4334, 0.5588], ["Al", 0.0297, 0.7389, 0.5027], ["O", 0.8837, 0.7696, 0.5011], ["O", 0.2592, 0.7165, 0.702], ["O", 0.5526, 0.7262, 0.9516], ["O", 0.808, 0.9156, 0.576], ["O", 0.2207, 0.2154, 0.662], ["O", 0.3846, 0.783, 0.6206], ["Al", 0.2797, 0.9408, 0.8309], ["Al", 0.7386, 0.403, 0.8245], ["Al", 0.6698, 0.1655, 0.5854], ["Si", 0.3862, 0.2978, 0.9326], ["Al", 0.1444, 0.1633, 0.522], ["Al", 0.5651, 0.2753, 0.6756], ["Si", 0.6657, 0.6117, 0.6041], ["O", 0.218, 0.0484, 0.5509], ["O", 0.5936, 0.2539, 0.6216], ["O", 0.1051, 0.5601, 0.6996], ["Al", 0.3905, 0.7344, 0.6728], ["O", 0.4713, 0.8636, 0.6744], ["O", 0.2549, 0.7384, 0.9115], ["Si", 0.0254, 0.8305, 0.8538], ["Al", 0.2005, 0.4845, 0.6002], ["Al", 0.6491, 0.0619, 0.9279], ["O", 0.3604, 0.8471, 0.985], ["O", 0.428, 0.1632, 0.9295], ["O", 0.6261, 0.1357, 0.4605], ["O", 0.444, 0.9382, 0.5663], ["Al", 0.6241, 0.6519, 0.8211], ["O", 0.4918, 0.6727, 0.803], ["O", 0.0727, 0.5924, 0.9089], ["O", 0.0647, 0.6444, 0.4624], ["O", 0.1245, 0.6699, 0.5372], ["O", 0.6217, 0.271, 0.5469], ["O", 0.8002, 0.9574, 0.7657], ["O", 0.6056, 0.8866, 0.612], ["O", 0.8709, 0.2366, 0.905], ["O", 0.2012, 0.2067, 0.7353], ["O", 0.6558, 0.1172, 0.804], ["Al", 0.3484, 0.059, 0.5811], ["Al", 0.2465, 0.8289, 0.9534], ["O", 0.6018, 0.7384, 0.8712], ["Al", 0.9116, 0.3201, 0.525], ["O", 0.143, 0.9556, 0.6943], ["Al", 0.5913, 0.2318, 0.8357], ["O", 0.9656, 0.8317, 0.8978], ["O", 0.9317, 0.8725, 0.8215], ["O", 0.9593, 0.4217, 0.4901], ["O", 0.6867, 0.3515, 0.9422], ["O", 0.0628, 0.3781, 0.9533], ["O", 0.0054, 0.1967, 0.5374], ["O", 0.6479, 0.3181, 0.7927], ["Al", 0.9033, 0.0614, 0.7805], ["O", 0.1809, 0.9611, 0.9456], ["O", 0.905, 0.8466, 0.981], ["Si", 0.1822, 0.6362, 0.9323], ["O", 0.3831, 0.3966, 0.4765], ["Al", 0.553, 0.9433, 0.527], ["Al", 0.129, 0.8117, 0.7025], ["Al", 0.1488, 0.1321, 0.7787], ["O", 0.7912, 0.8373, 0.6532], ["O", 0.2621, 0.5395, 0.9508], ["O", 0.6988, 0.9241, 0.8417], ["O", 0.3071, 0.0256, 0.8804], ["O", 0.918, 0.5847, 0.6666], ["O", 0.6373, 0.9625, 0.7098], ["O", 0.2685, 0.8068, 0.8004], ["Al", 0.5832, 0.3725, 0.5823], ["O", 0.282, 0.5994, 0.4777], ["O", 0.6776, 0.4813, 0.5903], ["O", 0.6478, 0.2127, 0.7111], ["O", 0.1934, 0.8507, 0.5834], ["O", 0.0089, 0.3707, 0.6659], ["O", 0.2374, 0.4754, 0.5455], ["Al", 0.9669, 0.4834, 0.7066], ["O", 0.465, 0.1704, 0.8512], ["O", 0.4074, 0.3194, 0.9815], ["Si", 0.6378, 0.682, 0.9171], ["O", 0.0152, 0.3624, 0.7389], ["O", 0.8112, 0.1451, 0.5872], ["Al", 0.42, 0.7929, 0.7918], ["O", 0.756, 0.9616, 0.9382], ["O", 0.6165, 0.1303, 0.9735], ["Al", 0.1231, 0.267, 0.9204], ["O", 0.8665, 0.0868, 0.8342], ["O", 0.8473, 0.1931, 0.761], ["O", 0.6475, 0.3493, 0.8657], ["O", 0.2548, 0.2577, 0.513], ["O", 0.1465, 0.3292, 0.5983], ["O", 0.1355, 0.9195, 0.858], ["O", 0.4672, 0.9708, 0.486], ["O", 0.7982, 0.2479, 0.4978], ["O", 0.9152, 0.9511, 0.6987], ["Al", 0.2724, 0.7331, 0.5915], ["O", 0.0859, 0.8857, 0.5107], ["Si", 0.8261, 0.3351, 0.9339], ["O", 0.892, 0.0065, 0.5077], ["O", 0.2641, 0.3014, 0.9146], ["O", 0.5553, 0.4261, 0.6757], ["O", 0.4161, 0.2808, 0.6879], ["O", 0.0365, 0.7585, 0.6638], ["O", 0.765, 0.72, 0.9251], ["O", 0.5269, 0.9886, 0.9005], ["Si", 0.5011, 0.949, 0.7141], ["Si", 0.4667, 0.9018, 0.6197], ["Al", 0.3444, 0.3699, 0.5277], ["Al", 0.7765, 0.9102, 0.7104], ["Si", 0.7764, 0.6426, 0.7483], ["O", 0.6213, 0.5467, 0.911], ["Si", 0.2604, 0.2797, 0.621], ["O", 0.475, 0.3809, 0.9102], ["O", 0.4506, 0.6031, 0.6799], ["O", 0.0214, 0.9952, 0.5788], ["O", 0.8748, 0.5475, 0.7467], ["Al", 0.4797, 0.587, 0.5461], ["O", 0.1207, 0.1017, 0.4747], ["O", 0.3133, 0.4109, 0.6313], ["Si", 0.1544, 0.729, 0.7891], ["O", 0.545, 0.6521, 0.5857], ["O", 0.2059, 0.6089, 0.7721], ["O", 0.0795, 0.1429, 0.8907], ["O", 0.2192, 0.6263, 0.6235], ["Al", 0.8122, 0.8843, 0.5245], ["O", 0.5186, 0.5935, 0.4955], ["Al", 0.0673, 0.6154, 0.6479], ["O", 0.6316, 0.0655, 0.5443], ["Al", 0.012, 0.4608, 0.9106], ["Al", 0.6693, 0.1785, 0.5088], ["O", 0.6712, 0.8545, 0.5088], ["O", 0.8172, 0.7541, 0.7211], ["O", 0.3035, 0.478, 0.7167], ["O", 0.036, 0.043, 0.7568], ["O", 0.8743, 0.3413, 0.8242], ["Al", 0.9159, 0.0823, 0.5588], ["O", 0.4667, 0.863, 0.75], ["O", 0.0121, 0.1472, 0.6866], ["O", 0.2509, 0.054, 0.8008], ["Si", 0.7366, 0.8401, 0.6077], ["Si", 0.6071, 0.4126, 0.9076], ["Al", 0.1587, 0.0217, 0.8972], ["O", 0.6777, 0.6272, 0.6528], ["O", 0.0555, 0.5195, 0.6069], ["Si", 0.2241, 0.5841, 0.7238], ["Al", 0.3231, 0.1694, 0.7029], ["O", 0.3964, 0.0191, 0.6296], ["O", 0.3404, 0.661, 0.55], ["O", 0.0555, 0.3504, 0.8783], ["Si", 0.7334, 0.0622, 0.8406], ["O", 0.6802, 0.1275, 0.8795], ["Al", 0.6973, 0.2083, 0.7589], ["Al", 0.9697, 0.2343, 0.86], ["O", 0.8652, 0.46, 0.9193], ["O", 0.4343, 0.8935, 0.8338], ["Al", 0.5942, 0.5652, 0.6889]]}, "structure_after_r2scan": {"lattice_angstrom": [[11.771, 0.0, 0.0], [0.0, 11.771, 0.0], [0.0, 0.0, 32.762]], "sites_fractional": [["Al", 0.0085, 0.0059, 0.4729], ["In", 0.2655, 0.2774, 0.4466], ["Al", 0.992, 0.5181, 0.4516], ["In", 0.2134, 0.7216, 0.4305], ["Al", 0.5194, 0.0384, 0.446], ["In", 0.7546, 0.2521, 0.4328], ["Al", 0.4162, 0.5506, 0.4664], ["In", 0.7273, 0.7567, 0.4558], ["As", 0.1089, 0.3859, 0.4061], ["As", 0.3826, 0.1372, 0.4023], ["As", 0.089, 0.886, 0.4077], ["As", 0.3891, 0.6289, 0.3981], ["As", 0.6003, 0.387, 0.4073], ["As", 0.9047, 0.1162, 0.4063], ["As", 0.6125, 0.8843, 0.4042], ["As", 0.8584, 0.6244, 0.4062], ["Al", 0.002, 0.2499, 0.3603], ["In", 0.2441, 0.9992, 0.3621], ["Al", 0.9869, 0.7476, 0.3616], ["In", 0.2477, 0.4952, 0.3577], ["Al", 0.5061, 0.2573, 0.3594], ["In", 0.7583, 0.0051, 0.3602], ["Al", 0.5072, 0.7573, 0.3577], ["In", 0.7388, 0.4918, 0.3592], ["As", 0.1142, 0.125, 0.3144], ["As", 0.3858, 0.375, 0.3144], ["As", 0.1142, 0.625, 0.3144], ["As", 0.3858, 0.875, 0.3144], ["As", 0.6142, 0.125, 0.3144], ["As", 0.8858, 0.375, 0.3144], ["As", 0.6142, 0.625, 0.3144], ["As", 0.8858, 0.875, 0.3144], ["Al", 0.0, 0.0, 0.2695], ["In", 0.25, 0.25, 0.2695], ["Al", 0.0, 0.5, 0.2695], ["In", 0.25, 0.75, 0.2695], ["Al", 0.5, 0.0, 0.2695], ["In", 0.75, 0.25, 0.2695], ["Al", 0.5, 0.5, 0.2695], ["In", 0.75, 0.75, 0.2695], ["As", 0.1142, 0.375, 0.2246], ["As", 0.3858, 0.125, 0.2246], ["As", 0.1142, 0.875, 0.2246], ["As", 0.3858, 0.625, 0.2246], ["As", 0.6142, 0.375, 0.2246], ["As", 0.8858, 0.125, 0.2246], ["As", 0.6142, 0.875, 0.2246], ["As", 0.8858, 0.625, 0.2246], ["Al", 0.0, 0.25, 0.1796], ["In", 0.25, 0.0, 0.1796], ["Al", 0.0, 0.75, 0.1796], ["In", 0.25, 0.5, 0.1796], ["Al", 0.5, 0.25, 0.1796], ["In", 0.75, 0.0, 0.1796], ["Al", 0.5, 0.75, 0.1796], ["In", 0.75, 0.5, 0.1796], ["As", 0.1142, 0.125, 0.1347], ["As", 0.3858, 0.375, 0.1347], ["As", 0.1142, 0.625, 0.1347], ["As", 0.3858, 0.875, 0.1347], ["As", 0.6142, 0.125, 0.1347], ["As", 0.8858, 0.375, 0.1347], ["As", 0.6142, 0.625, 0.1347], ["As", 0.8858, 0.875, 0.1347], ["Al", 0.9977, 0.0015, 0.0915], ["In", 0.2576, 0.2425, 0.0906], ["Al", 0.0065, 0.4977, 0.0912], ["In", 0.2585, 0.7443, 0.0879], ["Al", 0.502, 0.993, 0.0888], ["In", 0.7595, 0.2374, 0.0897], ["Al", 0.5051, 0.4961, 0.0903], ["In", 0.7512, 0.7463, 0.0879], ["As", 0.1204, 0.3723, 0.048], ["As", 0.3825, 0.1112, 0.0432], ["As", 0.1177, 0.8842, 0.049], ["As", 0.4036, 0.6206, 0.043], ["As", 0.6103, 0.3572, 0.0463], ["As", 0.9028, 0.1264, 0.0425], ["As", 0.6138, 0.8703, 0.0413], ["As", 0.9003, 0.6216, 0.0428], ["Al", 0.0116, 0.2817, 0.9925], ["In", 0.1973, 0.0495, 0.0015], ["Al", 0.0106, 0.7676, 0.0014], ["In", 0.2797, 0.4698, 0.0055], ["Al", 0.5141, 0.2163, 0.9987], ["In", 0.7763, 0.9809, 0.0038], ["Al", 0.4778, 0.7693, 0.9934], ["In", 0.7763, 0.4599, 0.0125], ["Al", 0.3868, 0.4387, 0.6779], ["Al", 0.0804, 0.2703, 0.6973], ["O", 0.079, 0.7164, 0.8317], ["O", 0.6538, 0.5844, 0.7389], ["O", 0.6932, 0.5385, 0.8276], ["O", 0.7451, 0.7151, 0.5919], ["O", 0.1068, 0.1786, 0.9714], ["Al", 0.9849, 0.3841, 0.6118], ["O", 0.3303, 0.2208, 0.5874], ["Al", 0.7959, 0.8523, 0.8058], ["Al", 0.8397, 0.7096, 0.6689], ["O", 0.7382, 0.7214, 0.7927], ["O", 0.8607, 0.3177, 0.982], ["Si", 0.1193, 0.9445, 0.5567], ["O", 0.8886, 0.3676, 0.5743], ["Si", 0.4211, 0.0879, 0.8853], ["O", 0.4132, 0.0684, 0.7161], ["Al", 0.8454, 0.8374, 0.9303], ["Al", 0.5474, 0.8804, 0.8588], ["O", 0.1286, 0.7221, 0.9713], ["Si", 0.0124, 0.0271, 0.7024], ["O", 0.0668, 0.7834, 0.7524], ["Si", 0.2278, 0.6151, 0.5274], ["Al", 0.9375, 0.2986, 0.7796], ["O", 0.0305, 0.2046, 0.8067], ["O", 0.4487, 0.4412, 0.5606], ["Al", 0.0229, 0.7455, 0.5025], ["O", 0.8766, 0.7777, 0.5002], ["O", 0.2406, 0.7248, 0.701], ["O", 0.5497, 0.7289, 0.9499], ["O", 0.8053, 0.9164, 0.5771], ["O", 0.2161, 0.2206, 0.6612], ["O", 0.3685, 0.801, 0.6285], ["Al", 0.271, 0.9424, 0.829], ["Al", 0.7288, 0.4025, 0.8239], ["Al", 0.6632, 0.1743, 0.5859], ["Si", 0.3806, 0.2957, 0.9317], ["Al", 0.1394, 0.1696, 0.5205], ["Al", 0.5588, 0.2888, 0.6752], ["Si", 0.6583, 0.6158, 0.6079], ["O", 0.2104, 0.0548, 0.55], ["O", 0.588, 0.2646, 0.6219], ["O", 0.0916, 0.5649, 0.6994], ["Al", 0.3899, 0.7676, 0.6843], ["O", 0.4898, 0.8888, 0.6703], ["O", 0.2475, 0.7368, 0.9103], ["Si", 0.0237, 0.8251, 0.8561], ["Al", 0.1852, 0.4918, 0.601], ["Al", 0.6422, 0.0588, 0.9265], ["O", 0.3568, 0.8442, 0.9833], ["O", 0.4228, 0.1616, 0.927], ["O", 0.6222, 0.1392, 0.4612], ["O", 0.4273, 0.9422, 0.5665], ["Al", 0.6141, 0.6534, 0.8189], ["O", 0.4893, 0.6846, 0.7962], ["O", 0.0678, 0.5882, 0.9077], ["O", 0.059, 0.6512, 0.462], ["O", 0.1117, 0.6761, 0.5379], ["O", 0.6181, 0.2805, 0.547], ["O", 0.8034, 0.9523, 0.7675], ["O", 0.5948, 0.8948, 0.6045], ["O", 0.8622, 0.233, 0.9045], ["O", 0.1942, 0.2104, 0.7345], ["O", 0.6501, 0.1153, 0.8026], ["Al", 0.3389, 0.0675, 0.5803], ["Al", 0.2412, 0.8261, 0.9527], ["O", 0.588, 0.7368, 0.8686], ["Al", 0.9057, 0.3264, 0.5243], ["O", 0.1207, 0.9493, 0.6907], ["Al", 0.5848, 0.2302, 0.835], ["O", 0.9697, 0.8269, 0.901], ["O", 0.9259, 0.8676, 0.826], ["O", 0.9537, 0.4275, 0.4893], ["O", 0.6794, 0.3509, 0.9412], ["O", 0.0562, 0.3746, 0.9524], ["O", 0.0004, 0.2041, 0.5361], ["O", 0.6397, 0.3163, 0.792], ["Al", 0.8985, 0.0645, 0.7801], ["O", 0.1789, 0.9596, 0.9447], ["O", 0.8968, 0.8428, 0.9809], ["Si", 0.176, 0.6341, 0.9315], ["O", 0.3768, 0.41, 0.478], ["Al", 0.5457, 0.9482, 0.5297], ["Al", 0.099, 0.8075, 0.7009], ["Al", 0.1399, 0.1328, 0.7769], ["O", 0.7647, 0.842, 0.6554], ["O", 0.2573, 0.5383, 0.9498], ["O", 0.6912, 0.9232, 0.8407], ["O", 0.3011, 0.0237, 0.878], ["O", 0.8999, 0.5712, 0.6669], ["O", 0.6268, 0.9616, 0.7233], ["O", 0.2573, 0.8093, 0.7984], ["Al", 0.5767, 0.3803, 0.5822], ["O", 0.2783, 0.6164, 0.482], ["O", 0.6711, 0.4881, 0.5922], ["O", 0.641, 0.2224, 0.7099], ["O", 0.1847, 0.8564, 0.5838], ["O", 0.0046, 0.3725, 0.6657], ["O", 0.23, 0.4851, 0.547], ["Al", 0.959, 0.4815, 0.7074], ["O", 0.457, 0.1688, 0.8484], ["O", 0.4042, 0.3162, 0.9803], ["Si", 0.6307, 0.6828, 0.9145], ["O", 0.0073, 0.3605, 0.7388], ["O", 0.8037, 0.148, 0.5866], ["Al", 0.4053, 0.7961, 0.7861], ["O", 0.7513, 0.9606, 0.9364], ["O", 0.6101, 0.1278, 0.9719], ["Al", 0.1168, 0.2633, 0.9198], ["O", 0.8596, 0.0871, 0.834], ["O", 0.8389, 0.1936, 0.7601], ["O", 0.6399, 0.3481, 0.8651], ["O", 0.2484, 0.2667, 0.5122], ["O", 0.1354, 0.3353, 0.5981], ["O", 0.1314, 0.9172, 0.8574], ["O", 0.4625, 0.9769, 0.4878], ["O", 0.7926, 0.2527, 0.4976], ["O", 0.8927, 0.968, 0.6973], ["Al", 0.2627, 0.7427, 0.5986], ["O", 0.0787, 0.8918, 0.5106], ["Si", 0.8189, 0.3333, 0.9333], ["O", 0.8852, 0.0134, 0.5079], ["O", 0.2579, 0.2978, 0.914], ["O", 0.5401, 0.4414, 0.6746], ["O", 0.4101, 0.2869, 0.6882], ["O", 0.001, 0.7541, 0.6636], ["O", 0.7589, 0.7224, 0.9195], ["O", 0.5188, 0.9858, 0.8975], ["Si", 0.4933, 0.9583, 0.7136], ["Si", 0.4576, 0.9135, 0.6192], ["Al", 0.3358, 0.3792, 0.5289], ["Al", 0.767, 0.9074, 0.7131], ["Si", 0.7731, 0.6403, 0.7509], ["O", 0.6142, 0.547, 0.9096], ["Si", 0.25, 0.286, 0.6199], ["O", 0.4677, 0.3807, 0.9091], ["O", 0.4524, 0.6366, 0.6869], ["O", 0.0153, 0.0036, 0.5783], ["O", 0.8737, 0.548, 0.7489], ["Al", 0.4686, 0.5972, 0.5519], ["O", 0.115, 0.1061, 0.4738], ["O", 0.3022, 0.417, 0.6309], ["Si", 0.1429, 0.7299, 0.7881], ["O", 0.533, 0.6545, 0.5938], ["O", 0.1972, 0.6122, 0.7704], ["O", 0.0724, 0.1388, 0.8899], ["O", 0.1995, 0.631, 0.625], ["Al", 0.8063, 0.8918, 0.5252], ["O", 0.5093, 0.6067, 0.5016], ["Al", 0.0449, 0.6163, 0.6479], ["O", 0.6191, 0.075, 0.5457], ["Al", 0.0064, 0.4569, 0.9098], ["Al", 0.6636, 0.1844, 0.5095], ["O", 0.6652, 0.863, 0.5102], ["O", 0.8025, 0.7499, 0.7207], ["O", 0.2948, 0.4894, 0.7138], ["O", 0.0281, 0.0455, 0.7543], ["O", 0.8648, 0.3421, 0.8237], ["Al", 0.9115, 0.0915, 0.5582], ["O", 0.4228, 0.8488, 0.736], ["O", 0.0083, 0.1505, 0.6839], ["O", 0.242, 0.0539, 0.7984], ["Si", 0.7255, 0.8482, 0.6079], ["Si", 0.5999, 0.4124, 0.9069], ["Al", 0.1535, 0.0189, 0.8968], ["O", 0.6842, 0.6295, 0.6571], ["O", 0.0389, 0.5228, 0.6061], ["Si", 0.2129, 0.5937, 0.7214], ["Al", 0.3158, 0.1762, 0.7023], ["O", 0.3914, 0.035, 0.6289], ["O", 0.3301, 0.6712, 0.5562], ["O", 0.0483, 0.3457, 0.8774], ["Si", 0.7263, 0.061, 0.8396], ["O", 0.671, 0.1267, 0.878], ["Al", 0.6893, 0.2082, 0.758], ["Al", 0.9616, 0.2295, 0.8603], ["O", 0.8591, 0.4567, 0.9175], ["O", 0.4305, 0.899, 0.8264], ["Al", 0.5845, 0.577, 0.6926]]}, "definitions": "The barrier for holes is the channel's valence edge less the insulator's, and that for electrons is the insulator's conduction edge less the channel's. By our own rule, the glass's valence edge passes over one filled level for every 20 anions, which in oxides usually puts it 0.2 to 0.7 eV under the highest, and with nitrogen can put it further. Its conduction edge passes over up to as many empty levels that are spread over fewer than ten atoms.", "run_times": ["r²SCAN and HSE06 on the channel's crystal in our DFT code (8 atoms): 322 s on 16 vCPUs (Intel Xeon).", "melt, quench and vibrations of the glass with PET-MAD, 6 runs (122 atoms): 1,939 to 2,261 s each on 4 vCPUs (AMD EPYC, Intel Xeon).", "r²SCAN relaxation of the glass in our DFT code, 6 runs (122 atoms): 97 to 336 s each on 16 vCPUs (AMD EPYC, Intel Xeon).", "levels of the glass in our DFT code, once with HSE06 and twice with dielectric-dependent PBE0, 6 runs (122 atoms): 254 to 381 s each on 16 vCPUs (Intel Xeon).", "melt and quench of the insulator on the channel with PET-MAD, 10 runs (267 atoms): 872 to 1,167 s each on 16 vCPUs (AMD EPYC, Intel Xeon).", "r²SCAN relaxation of the stack in our DFT code, 10 runs (267 atoms): 198 to 991 s each on 16 vCPUs (AMD EPYC, Intel Xeon)."]}